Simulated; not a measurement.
{"property": "formation energy and charge levels of a defect in a 2D semiconductor or insulator", "host": "monolayer MoS₂ (2H)", "formula": "MoS2", "defect": "an adatom of Ti", "symbol": "Ti_ad", "series": ["Adatoms on monolayer MoS₂, with what is put in changing", "Monolayers with Ti as an adatom, with the host changing", "Ti_ad in monolayer MoS₂, with the biaxial strain changing"], "method": "Plane-wave PAW DFT in our DFT code, on a free-standing monolayer that repeats only in its plane, with no symmetry and no vibrations. r²SCAN+rVV10 made 125 rough relaxations in a cell of 48 sites at one k-point, from different sites, remade bonds, random moves and net spins, and from the lowest neutral shapes among 120 relaxations in the learned potential PET-MAD and in another. r²SCAN+rVV10 relaxed the lowest few at each charge in the main cell of 108 sites at Γ, and HSE06, which has no dispersion here, relaxed the lowest few of those, and each charge's shape at the next. r²SCAN+rVV10 also tried HSE06's lowest. rev-vdW-DF2 relaxed only r²SCAN+rVV10's lowest, or failing that HSE06's. Each of these three functionals has its own lattice, which is held. Forces were brought under 0.025 eV/Å. The charges from −2 to +2 were tried. The screened hybrid is a single point on HSE06's structure. It is r²SCAN with a share of exact exchange that follows the sheet's calculated screening, from 6% at short range to 100% at long range. Spin–orbit coupling is only in the values that name it, which are single points with any moment along the normal. Each listed charge's lowest state in the main cell was tested by our DFT code's search for lower electronic states. A charged cell is corrected to a lone defect by our own form of the dielectric-slab correction (after Komsa and others, Phys. Rev. X 4, 031044), with r²SCAN+rVV10's static polarisabilities and the far atoms' potentials. The large cell has 243 sites.", "lab_check_and_known_error": "This kind missed its lab check for levels, sites and ionisation energies, and passed it for the type of doping. The levels were measured by tunnelling in Mo and W dichalcogenides on substrates, while these sheets are free, and are themselves uncertain by 0.1 to 0.35 eV. With spin–orbit shifts added, HSE06's one-electron levels missed 21 measured depths by 0.30 eV on average (14% of the gap, against a mark of 10%), mostly by being shallower, and ordered 87% of clearly different pairs rightly. Its charge transition levels missed 12 by 0.29 eV (15%), the screened hybrid's by 0.27 (14%), and both ordered only 55% rightly. HSE06 had the measured type of doping in 24 of 26 cases, and the site, shape or spin in 10 of 14, some of them measured on thicker crystals, and two hosts' ionisation energies missed by 3% on average. Before doubtful measurements were set aside those were 25 of 29, 10 of 15 and, for three hosts, 6%. No formation energy was checked against a measurement. In r²SCAN+rVV10, and mostly in Mo and W dichalcogenides, a cell about twice as large moved formation energies and levels by 0.02 eV on average (under 1% of the mean energy or gap), though a shallow carrier's can move by 0.2. In that functional VASP repeated 49 formation energies to 0.02 eV on average (0.7% of their mean size), and 99 levels to under 0.01 eV (0.3% of the gap). In 59 cases from across this kind, a search with three times the starts found an HSE06 state that was over 0.1 eV lower (4% of a typical gap) at 10 of 195 charges, by up to 0.85 eV, though at none in a Mo or W dichalcogenide.", "definitions": "A defect counts as named while its guests stay near their sites and no other atom leaves its own by most of a bond. Other defects of the same atoms, such as swaps, weren't searched in full. Charge transition levels are thermodynamic, between the lowest shapes and spins found at each charge, and include the weakly screened energy of charging a sheet in vacuum. Of the band gaps, only the screened hybrid's and G₀W₀'s have that energy too, so a level just beyond another method's edge (a negative depth) can be inside a free sheet's gap. The screened hybrid's depths can be a few tenths of an eV too large, as its gap is mostly wider than G₀W₀'s and lacks spin–orbit coupling. A substrate or a dielectric would narrow the gap, and make donors and acceptors shallower. A carrier spreads over the cell if its mean weight on the outer half of the atoms is over 60% of that on all. A charge that is only such a carrier isn't counted, and a method that doesn't hold a charge has no value for its levels. A defect that is positive at mid-gap acts as a donor, and one that is negative as an acceptor, while a neutral one may still be a deep trap. There two charges are given where a level lies within 0.1 eV, and a neutral defect's spread carrier counts as given up. The screening length is 2π times the in-plane polarisability. One-electron levels are Kohn–Sham eigenvalues above that method's valence band, aligned by the far atoms with no charge correction. They're among the ten bands on either side of the last filled one, less those that spread over the cell. Without spin or spin–orbit coupling each holds two electrons. HSE06's solid reservoirs have r²SCAN+rVV10's cells, which are scaled to its own minimum unless they hold layers, chains or molecules. In a limit that is rich in one of the host's elements, the monolayer sets the other's, and no further compound is considered. A method in which the monolayer is unstable against its elements has no such limits. Heights count from the bent sheet, and nearest atoms are in Å from the defect's middle, with z along the normal. Moments are Hirshfeld's. A small v is a vacancy.", "notes": ["In HSE06 and r²SCAN+rVV10 neutral Ti_ad is metastable, since the same atoms are lower as another defect, which is described at the end. No barrier between them was calculated, and no other neutral value is of that form.", "At the charge -2, HSE06 didn't hold a further electron at the defect.", "In the screened hybrid the charge -1 is stable over less than 0.15 eV, which is within the method's error."], "host_values": {"lattice_constants_Å": {"HSE06": [3.15], "r²SCAN+rVV10": [3.172], "rev-vdW-DF2": [3.17]}, "bonds_in_HSE06_Å": {"Mo–S": [2.39]}, "band_gap_eV": {"HSE06": 2.22, "screened hybrid": 2.75, "r²SCAN+rVV10": 1.77, "rev-vdW-DF2": 1.73, "r²SCAN+rVV10 with spin–orbit coupling": 1.73, "G₀W₀ from r²SCAN, on HSE06's structure": 2.49}, "valence_band_from_the_vacuum_eV": {"HSE06": -6.38, "screened hybrid": -6.66, "r²SCAN+rVV10": -6.16, "rev-vdW-DF2": -6.16, "r²SCAN+rVV10 with spin–orbit coupling": -6.12}, "static_screening_length_in_r²SCAN+rVV10_Å": 42.2, "formation_energy_eV_per_formula_unit": {"HSE06": -2.92, "r²SCAN+rVV10": -2.78, "rev-vdW-DF2": -2.68}}, "formation_energy_when_neutral_eV": {"caution": "Some of these results are doubtful; see the notes after them.", "from hcp Ti": {"HSE06": 2.31, "r²SCAN+rVV10": 2.42, "rev-vdW-DF2": 2.64, "r²SCAN+rVV10 in the large cell": 2.42}, "notes_on_the_results": {"caution": ["At the charge 0 the same atoms were 0.5 eV lower as another defect, in HSE06, which isn't counted."]}}, "energy_released_as_the_free_neutral_atom_joins_the_sheet_eV": {"HSE06": 1.78, "r²SCAN+rVV10": 2.46, "rev-vdW-DF2": 2.77, "r²SCAN+rVV10 in the large cell": 2.46}, "charge_with_the_Fermi_level_at_mid_gap": {"HSE06": "+1", "screened hybrid": "+1", "r²SCAN+rVV10": "+1", "rev-vdW-DF2": "+1"}, "charges_stable_within_the_gap": {"HSE06": [2, 1, 0], "screened hybrid": [2, 1, 0, -1]}, "charge_transition_levels": [{"transition": "(+2/+1)", "from_the_vacuum_eV": {"HSE06": -5.86, "screened hybrid": -6.0, "r²SCAN+rVV10": -6.07, "rev-vdW-DF2": -6.24, "r²SCAN+rVV10 with spin–orbit coupling": -6.07, "r²SCAN+rVV10 in the large cell": -6.06}, "above_the_valence_band_eV": {"HSE06": 0.52, "screened hybrid": 0.66, "r²SCAN+rVV10": 0.09, "rev-vdW-DF2": -0.08, "r²SCAN+rVV10 with spin–orbit coupling": 0.05, "r²SCAN+rVV10 in the large cell": 0.1}, "below_the_conduction_band_eV": {"HSE06": 1.71, "screened hybrid": 2.1, "r²SCAN+rVV10": 1.68, "rev-vdW-DF2": 1.81, "r²SCAN+rVV10 with spin–orbit coupling": 1.67, "r²SCAN+rVV10 in the large cell": 1.67}}, {"transition": "(+1/0)", "caution": "Some of these results are doubtful; see the notes after them.", "from_the_vacuum_eV": {"HSE06": -4.8, "screened hybrid": -4.88, "r²SCAN+rVV10": -4.98, "rev-vdW-DF2": -5.19, "r²SCAN+rVV10 with spin–orbit coupling": -4.98, "r²SCAN+rVV10 in the large cell": -4.96}, "above_the_valence_band_eV": {"HSE06": 1.58, "screened hybrid": 1.78, "r²SCAN+rVV10": 1.18, "rev-vdW-DF2": 0.97, "r²SCAN+rVV10 with spin–orbit coupling": 1.14, "r²SCAN+rVV10 in the large cell": 1.2}, "below_the_conduction_band_eV": {"HSE06": 0.65, "screened hybrid": 0.97, "r²SCAN+rVV10": 0.59, "rev-vdW-DF2": 0.75, "r²SCAN+rVV10 with spin–orbit coupling": 0.58, "r²SCAN+rVV10 in the large cell": 0.57}, "notes_on_the_results": {"caution": ["At the charge 0 the same atoms were 0.5 eV lower as another defect, in HSE06, which isn't counted."]}}, {"transition": "(0/-1)", "caution": "Some of these results are doubtful; see the notes after them.", "from_the_vacuum_eV": {"HSE06": -3.89, "screened hybrid": -4.0, "r²SCAN+rVV10": -4.12, "rev-vdW-DF2": -4.23, "r²SCAN+rVV10 with spin–orbit coupling": -4.12, "r²SCAN+rVV10 in the large cell": -4.13}, "above_the_valence_band_eV": {"HSE06": 2.48, "screened hybrid": 2.65, "r²SCAN+rVV10": 2.04, "rev-vdW-DF2": 1.93, "r²SCAN+rVV10 with spin–orbit coupling": 2.01, "r²SCAN+rVV10 in the large cell": 2.03}, "below_the_conduction_band_eV": {"HSE06": -0.26, "screened hybrid": 0.1, "r²SCAN+rVV10": -0.28, "rev-vdW-DF2": -0.2, "r²SCAN+rVV10 with spin–orbit coupling": -0.28, "r²SCAN+rVV10 in the large cell": -0.26}, "notes_on_the_results": {"caution": ["At the charge 0 the same atoms were 0.5 eV lower as another defect, in HSE06, which isn't counted. At the charge -1 the same atoms were 1.3 eV lower as another defect, in r²SCAN+rVV10's rough search, which isn't counted."]}}], "agreement_of_the_methods": "HSE06, r²SCAN+rVV10 and rev-vdW-DF2 agree on the sign of the formation energy from the elements, and span 0.33 eV, or 13% of the largest. HSE06, screened hybrid, r²SCAN+rVV10 and rev-vdW-DF2 agree on its charge at mid-gap. From the vacuum, the 4 functionals' (+2/+1) levels span 0.38 eV, or 17% of HSE06's gap. From the vacuum, the 4 functionals' (+1/0) levels span 0.39 eV, or 18% of HSE06's gap. From the vacuum, the 4 functionals' (0/-1) levels span 0.34 eV, or 15% of HSE06's gap.", "states": [{"charge": 2, "method": "HSE06", "net_spin_μB": 2, "structure": "One Ti lies 1.56 Å beyond the sheet's outer plane of atoms, in line with a site of Mo along the normal, with 3 S at 2.43 Å and 1 Mo at 3.10 Å.", "largest_moments_μB": ["Ti 1.81"], "Bader_charges_e": ["Ti +1.44"], "one_electron_levels_in_the_gap_eV": {"HSE06": ["1.79: up, empty, 37% on Mo, 33% on S, 30% on Ti", "1.91 (×2): up, empty, 37% on Ti, 34% on Mo, 29% on S", "1.99: down, empty, 65% on Mo, 27% on S, 8% on Ti", "2.14 (×2): down, empty, 46% on Mo, 36% on S, 18% on Ti", "2.20: down, empty, 60% on Mo, 31% on S, 9% on Ti"], "r²SCAN+rVV10 with spin–orbit coupling": ["1.11: empty", "1.20 (×2): empty", "1.47 (×2): empty", "1.50: empty", "1.64: empty", "1.69 (×2): empty"]}, "charge_correction_eV": 3.61, "nearest_atoms": ["Ti 0.00 0.00 3.15", "S 1.61 -0.93 1.59", "S -1.62 -0.93 1.59", "S 0.00 1.86 1.59", "Mo 0.00 0.00 0.05"]}, {"charge": 1, "method": "HSE06", "net_spin_μB": 3, "structure": "One Ti lies 1.51 Å beyond the sheet's outer plane of atoms, in line with a site of Mo along the normal, with 3 S at 2.40 Å and 1 Mo at 3.05 Å.", "largest_moments_μB": ["Ti 2.07", "Mo 0.23", "Mo 0.15", "Mo 0.15", "S 0.12", "S 0.06", "S 0.06"], "Bader_charges_e": ["Ti +1.26"], "one_electron_levels_in_the_gap_eV": {"HSE06": ["0.15 (×2): up, filled, 63% on Ti, 20% on Mo, 16% on S", "1.35: up, filled, 35% on Mo, 35% on Ti, 30% on S", "2.13: up, empty, 63% on Mo, 26% on S, 11% on Ti"], "r²SCAN+rVV10 with spin–orbit coupling": ["0.57 (×2): filled", "1.13: filled", "1.56: empty", "1.63: empty"]}, "charge_correction_eV": 0.99, "nearest_atoms": ["Ti 0.00 0.00 3.10", "S -1.67 -0.97 1.68", "S 0.02 1.86 1.58", "S 1.63 -0.91 1.58", "Mo 0.01 0.00 0.06"], "next_states_found": [{"higher_by_eV": {"HSE06": 0.19}, "net_spin_μB": 1, "structure": "One Ti lies 1.49 Å beyond the sheet's outer plane of atoms, in line with a site of Mo along the normal, with 3 S at 2.37 and 2.41 (×2) Å and 1 Mo at 3.05 Å. Its moments are opposed (a broken-symmetry state), so this isn't a true gap between multiplets."}, {"higher_by_eV": {"HSE06": 0.34}, "net_spin_μB": 3, "structure": "One Ti lies 1.18 Å beyond the sheet's outer plane of atoms, in a hollow, with 3 S at 2.29 Å and 3 Mo at 3.23 Å."}]}, {"charge": 0, "method": "HSE06", "net_spin_μB": 4, "structure": "One Ti lies 1.45 Å beyond the sheet's outer plane of atoms, in line with a site of Mo along the normal, with 3 S at 2.35 (×2) and 2.39 Å and 1 Mo at 2.99 Å.", "largest_moments_μB": ["Ti 2.08", "Mo 0.64", "Mo 0.20", "Mo 0.20", "S 0.15", "S 0.15", "Mo 0.12"], "Bader_charges_e": ["Ti +1.22"], "one_electron_levels_in_the_gap_eV": {"HSE06": ["0.50 (×2): up, filled, 70% on Ti, 16% on S, 15% on Mo", "1.52: up, filled, 44% on Mo, 33% on S, 24% on Ti", "1.67: up, filled, 48% on Mo, 34% on S, 18% on Ti"], "r²SCAN+rVV10 with spin–orbit coupling": ["0.91: filled", "0.98: filled", "1.33: filled", "1.40: filled", "1.67: empty"]}, "nearest_atoms": ["Ti 0.00 0.00 3.05", "S 0.05 1.91 1.68", "S -1.63 -1.01 1.68", "S 1.64 -0.95 1.59", "Mo 0.03 -0.02 0.06"], "next_states_found": [{"higher_by_eV": {"HSE06": 0.1}, "net_spin_μB": 2, "structure": "One Ti lies 1.48 Å beyond the sheet's outer plane of atoms, in line with a site of Mo along the normal, with 3 S at 2.39 Å and 1 Mo at 3.01 Å. Its moments are opposed (a broken-symmetry state), so this isn't a true gap between multiplets."}, {"higher_by_eV": {"HSE06": 0.28}, "net_spin_μB": 2, "structure": "One Ti lies 1.07 Å beyond the sheet's outer plane of atoms, in a hollow, with 3 S at 2.23 (×2) and 2.24 Å and 3 Mo at 3.13 and 3.17 (×2) Å."}]}, {"charge": -1, "method": "HSE06", "net_spin_μB": 5, "structure": "One Ti lies 1.40 Å beyond the sheet's outer plane of atoms, in line with a site of Mo along the normal, with 3 S at 2.32 Å and 1 Mo at 2.96 Å.", "largest_moments_μB": ["Ti 2.13", "Mo 1.01", "S 0.17", "S 0.17", "S 0.17", "Mo 0.14", "Mo 0.14"], "Bader_charges_e": ["Ti +1.16"], "one_electron_levels_in_the_gap_eV": {"HSE06": ["1.00 (×2): up, filled, 66% on Ti, 17% on Mo, 17% on S", "1.73 (×2): up, filled, 43% on Mo, 34% on S, 23% on Ti", "1.86: up, filled, 54% on Mo, 32% on S, 13% on Ti", "0.00: down, filled, 58% on Mo, 41% on S"], "r²SCAN+rVV10 with spin–orbit coupling": ["1.21 (×2): filled", "1.46 (×2): filled", "1.58: filled"]}, "charge_correction_eV": 0.63, "nearest_atoms": ["Ti 0.00 0.00 2.99", "S 1.66 -0.95 1.67", "S -1.66 -0.95 1.67", "S 0.00 1.92 1.68", "Mo 0.00 0.01 0.03"], "next_states_found": [{"higher_by_eV": {"HSE06": 0.09}, "net_spin_μB": 1, "structure": "One Ti lies 1.03 Å beyond the sheet's outer plane of atoms, in a hollow, with 3 S at 2.20 Å and 3 Mo at 3.12 Å."}]}], "lowest_neutral_shapes_of_the_search": [{"method": "r²SCAN+rVV10, roughly, in the small cell", "above_the_lowest_eV": 0.0, "net_spin_μB": 4, "structure": "One Ti lies 1.41 Å beyond the sheet's outer plane of atoms, in line with a site of Mo along the normal, with 3 S at 2.32 (×2) and 2.34 Å and 1 Mo at 2.99 Å."}, {"method": "r²SCAN+rVV10, roughly, in the small cell", "above_the_lowest_eV": 0.1, "net_spin_μB": 0, "structure": "One Ti lies 1.05 Å beyond the sheet's outer plane of atoms, in a hollow, with 3 S at 2.20 Å and 3 Mo at 3.16 Å."}, {"method": "r²SCAN+rVV10, roughly, in the small cell", "above_the_lowest_eV": 0.32, "net_spin_μB": 2, "structure": "One Ti lies 1.05 Å beyond the sheet's outer plane of atoms, in line with a site of Mo along the normal, with 3 S at 2.22 and 2.32 (×2) Å and 1 Mo at 2.69 Å. Of the host's atoms, these have drawn apart: Mo–S from 2.40 to 3.20 Å."}, {"method": "r²SCAN+rVV10, roughly, in the small cell", "above_the_lowest_eV": 0.51, "net_spin_μB": 0, "structure": "One Ti lies 0.32 Å beyond the sheet's outer plane of atoms, in a hollow, with 4 S at 2.25 (×2), 2.37 and 3.10 Å and 5 Mo at 2.34, 3.21 (×2) and 3.70 (×2) Å. Of the host's atoms, these have drawn apart: Mo–S from 2.40 to 3.50 Å (×2)."}], "the_same_neutral_atoms_as_another_defect": {"lower_by_eV": {"HSE06": 0.54, "r²SCAN+rVV10": 0.61}, "method": "HSE06", "net_spin_μB": 0, "structure": "One S lies 1.45 Å outwards and 0.93 Å sideways from a site of S, with 1 Ti at 2.11 Å and 1 Mo at 2.93 Å. From it, that site's other neighbours are 2 Mo at 3.97 Å. One Ti lies 0.47 Å outwards and 0.92 Å sideways from a site of S, with 3 S at 2.11 and 2.45 (×2) Å and 4 Mo at 2.64 (×2), 3.23 and 3.42 Å."}, "run_times": ["r²SCAN+rVV10 single point in our DFT code (48 atoms): 16 s on 4 vCPUs (AMD EPYC).", "r²SCAN+rVV10 rough relaxations of the search, up to eight in turn, in our DFT code, 20 runs (49 atoms): 88 to 3,415 s each on 4 vCPUs (AMD EPYC).", "relaxations with a learned potential, and not DFT (49 atoms): 8 s on one shared H100.", "relaxations with the learned potential PET-MAD, and not DFT (49 atoms): 155 s on 16 vCPUs (AMD EPYC).", "r²SCAN+rVV10 single point in our DFT code, 6 runs (108 to 109 atoms): 25 to 217 s each on 16 vCPUs (AMD EPYC, AMD EPYC 9755, Intel Xeon 6975P-C, Intel Xeon Platinum 8259CL, Intel Xeon Platinum 8488C).", "r²SCAN+rVV10 relaxation in our DFT code, 18 runs (109 atoms): 33 to 603 s each on 16 vCPUs (AMD EPYC, Intel Xeon 6975P-C, Intel Xeon Platinum 8259CL, Intel Xeon Platinum 8488C).", "HSE06 single point in our DFT code (108 atoms): 13 s on one H200.", "HSE06 relaxation in our DFT code, 11 runs (109 atoms): 93 to 722 s each on 16 vCPUs (AMD EPYC).", "HSE06 relaxation in our DFT code (109 atoms): 24 s on one H100.", "r²SCAN+rVV10 search for a lower electronic state in our DFT code, 7 runs (109 atoms): 113 to 2,479 s each on 16 vCPUs (AMD EPYC, Intel Xeon 6975P-C, Intel Xeon Platinum 8259CL).", "HSE06 search for a lower electronic state in our DFT code (109 atoms): 1,005 s on 16 vCPUs (AMD EPYC).", "HSE06 search for a lower electronic state in our DFT code, 5 runs (109 atoms): 31 to 102 s each on one H100.", "screened hybrid single point in our DFT code (108 atoms): 22 s on one H200.", "screened hybrid single point with a search for a lower electronic state in our DFT code, 4 runs (109 atoms): 73 to 97 s each on one H100.", "rev-vdW-DF2 single point in our DFT code (108 atoms): 21 s on 16 vCPUs (AMD EPYC).", "rev-vdW-DF2 relaxation with a search for a lower electronic state in our DFT code, 4 runs (109 atoms): 181 to 346 s each on 16 vCPUs (Intel Xeon 6975P-C).", "r²SCAN+rVV10 spin–orbit single point in our DFT code (108 atoms): 10 s on one H200.", "r²SCAN+rVV10 spin–orbit single point with a search for a lower electronic state in our DFT code, 4 runs (109 atoms): 26 to 45 s each on one H100.", "r²SCAN+rVV10 single point in our DFT code (243 atoms): 14 s on one H200.", "r²SCAN+rVV10 relaxation in our DFT code, 4 runs (244 atoms): 22 to 32 s each on one H100."]}